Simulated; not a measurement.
{"material": "Nb₃Pt on ZnO(10-10)", "family": "contacts to zinc oxide and gallium oxide", "design": {"semiconductor": "ZnO", "face": "(10-10)", "contact": "Nb3Pt"}, "name": "Nb₃Pt on ZnO(10-10)", "semiconductor": "ZnO", "semiconductor_face": "(10-10)", "contact": "Nb3Pt", "contact_structure": "relaxed from COD 1538015", "contact_space_group": "Pm-3n", "spin": "none, so any magnetic order is left out", "terminating_element": null, "segregated_element": null, "method": "Periodic cells of alternating semiconductor and contact, each with two interfaces and its own orientation of the contact, which takes the strain. The learned potential PET-MAD chose each cell's endings and arrangement. Our DFT code then relaxed all but the semiconductor's middle in r²SCAN (PAW, 480 eV). A barrier joins r²SCAN's Fermi level to the bulk's HSE06 band edges through the electrostatic potential in that middle, with spin–orbit coupling in the valence edge. It and the interface energy are means of the cell's two interfaces. The interface energy is against the bulk semiconductor and the strained contact, whose strain energy is the learned potential's, at the chemical potentials given, which are in the middle of any range that is left free, and against the pure element for any added atoms. That with no reservoir has each cell at the potentials that favour it least, of those that the two crystals allow. A relaxation has settled once its forces are under 0.12 eV/Å and the next step promises under 0.03 eV, or once they are under 0.35 eV/Å and two steps have gained under 0.03 eV.", "check_against_measurements": {"summary": "This method failed its comparison with measurements on such contacts. Against published electron barriers of 28 contacts on ZnO and β-Ga₂O₃, it was 0.57 eV off (root mean square), and 0.28 eV too low on average. The difference between two contacts was 0.75 eV off, which is worse than the 0.25 eV of predicting none, as it makes barriers vary with the metal far more than measured ones do. Compounds and interface energies are unchecked. That comparison came before the search was made to favour stoichiometric faces, and a rerun of most of its cases was still worse than predicting none. The calculated gaps of ZnO and β-Ga₂O₃ are only 2.50 and 4.19 eV, against a measured 3.35 (as quoted in Allen's thesis, University of Canterbury, 2008) and 4.88 (as quoted by Mock et al., Physical Review B 96, 245205, 2017), so hole barriers are probably too low. So these values are this method's, and aren't known to be a real contact's.", "properties": {}}, "notes": ["with one cell, the barrier is that of the arrangement found, and another search could give a different one", "every interface is clean and at 0 K; the search lets the outer 3 to 4 Å of each crystal mix, which for a reactive metal can take up most or all of the contact, as that may be only 11 Å thick", "the search is short and can miss the lowest arrangement, and the barriers have no image lowering or band bending", "the k-mesh is shifted to leave out the zone's centre, so states at a band's very edge aren't sampled; a negative barrier means that the Fermi level lies in the band, and its size is rough", "VASP supplied the band edges' small steps from the k-mesh to the true extrema, and the spin–orbit shift", "in choosing the cells, any more or less O than a stoichiometric face has was priced at whichever end of the semiconductor's range of chemical potentials favours it least"], "caution": "Some of these results are doubtful; see the notes after them.", "electron_barrier_eV": -0.04, "hole_barrier_eV": 2.54, "hse06_band_gap_eV": 2.5, "interface_energy_J_per_m2": 0.87, "interface_energy_with_no_reservoir_J_per_m2": 0.92, "values_are": "means over the cells", "cells_without_a_result": 0, "barrier_standard_error_eV": 0.27, "barrier_standard_error_is": "from the 0.27 eV by which such a contact's cells usually scatter", "chemical_potentials_against_the_elements_eV": {"Zn": -1.64, "O": -1.64, "Nb": -0.3, "Pt": -0.91}, "cells": [{"contact_face": "(100)", "contact_strains_percent": [1.1, -6.0], "area_angstrom2": 50.8, "formula": "Nb35O54Pt12Zn54", "electron_barrier_eV": -0.04, "hole_barrier_eV": 2.54, "interface_energy_J_per_m2": 0.87, "rough_electron_barriers_at_the_semiconductors_upper_and_lower_faces_from_the_field_in_its_middle_eV": [-0.18, 0.11], "k_mesh": [6, 4, 1], "largest_force_eV_per_angstrom": 0.113, "relaxation_settled": true, "thickest_mixed_layer_angstrom": 0.0, "contact_atoms": 47, "contact_atoms_over_3.6_angstrom_from_the_semiconductors": 31, "structure_from_the_learned_potential": {"lattice_angstrom": [[0.0, 5.226, 0.0], [-9.716, 0.0, 0.0], [-4.805, 0.684, 41.143]], "species": ["Nb", "Nb", "Nb", "Nb", "Nb", "Pt", "Pt", "Nb", "Nb", "Nb", "O", "O", "O", "Zn", "Zn", "Zn", "O", "O", "Zn", "Zn", "O", "Zn", "O", "Zn", "Zn", "O", "O", "Zn", "O", "O", "Zn", "Zn", "O", "Zn", "O", "O", "O", "Zn", "Zn", "Zn", "Zn", "O", "Zn", "O", "Zn", "O", "Zn", "O", "Zn", "O", "Zn", "O", "Zn", "O", "Zn", "O", "Zn", "O", "Zn", "O", "Zn", "O", "Zn", "O", "Zn", "O", "Zn", "O", "Zn", "O", "Zn", "O", "Zn", "O", "Zn", "O", "Zn", "O", "Zn", "O", "Zn", "O", "Zn", "O", "Zn", "O", "Zn", "O", "Zn", "Zn", "Zn", "O", "O", "O", "O", "Zn", "Zn", "Zn", "O", "O", "Zn", "O", "Zn", "Zn", "O", "O", "O", "O", "Zn", "Zn", "Zn", "O", "Zn", "Zn", "O", "O", "O", "Zn", "Nb", "Nb", "Nb", "Pt", "Pt", "Nb", "Nb", "Nb", "Nb", "Pt", "Nb", "Nb", "Pt", "Nb", "Nb", "Nb", "Nb", "Nb", "Nb", "Pt", "Pt", "Nb", "Nb", "Nb", "Nb", "Nb", "Nb", "Pt", "Pt", "Nb", "Nb", "Nb", "Nb", "Nb", "Nb", "Pt", "Pt"], "cartesian_positions_angstrom": [[-1.691, 4.708, -15.7], [-6.478, 4.877, -15.483], [-9.046, 3.463, -14.657], [-8.91, 0.836, -14.504], [-3.978, 3.44, -14.368], [-1.677, 2.023, -14.42], [-6.574, 2.365, -14.263], [-4.223, 0.743, -13.883], [-1.477, 4.754, -13.064], [-6.986, 4.951, -12.855], [-9.103, 4.548, -12.89], [-3.362, 4.36, -12.683], [-5.321, 0.569, -12.073], [-5.358, 2.628, -12.03], [-8.134, 2.127, -11.994], [-1.518, 1.946, -11.882], [-1.593, 3.23, -10.397], [-8.09, 3.254, -10.348], [-8.126, 0.052, -10.308], [-1.584, 5.243, -10.32], [-4.914, 3.178, -10.261], [-4.868, 5.161, -10.212], [-3.236, 0.586, -9.369], [-3.23, 2.58, -9.39], [-9.707, 2.611, -9.338], [-9.702, 0.614, -9.288], [-6.486, 0.598, -9.292], [-6.539, 2.572, -9.268], [-3.235, 3.219, -7.538], [-0.003, 3.23, -7.493], [-3.237, 5.205, -7.465], [-9.714, 5.212, -7.416], [-6.487, 3.23, -7.448], [-6.481, 5.209, -7.414], [-4.844, 0.62, -6.542], [-1.631, 0.621, -6.541], [-8.1, 0.626, -6.516], [-1.63, 2.603, -6.545], [-4.841, 2.602, -6.542], [-8.113, 2.602, -6.515], [-4.856, 0.002, -4.654], [-4.855, 3.246, -4.689], [-1.621, 0.002, -4.653], [-1.62, 3.245, -4.693], [-8.097, 0.0, -4.638], [-8.099, 3.249, -4.671], [-6.478, 2.62, -3.74], [-6.478, 0.64, -3.74], [-3.239, 2.62, -3.74], [-3.239, 0.64, -3.74], [0.0, 2.62, -3.74], [0.0, 0.64, -3.74], [-3.239, 0.008, -1.87], [-3.239, 3.253, -1.87], [0.0, 0.008, -1.87], [0.0, 3.253, -1.87], [-6.478, 0.008, -1.87], [-6.478, 3.253, -1.87], [-4.858, 2.62, -0.935], [-4.858, 0.64, -0.935], [-1.619, 2.62, -0.935], [-1.619, 0.64, -0.935], [-8.097, 2.62, -0.935], [-8.097, 0.64, -0.935], [-1.619, 0.008, 0.935], [-1.619, 3.253, 0.935], [-8.097, 0.008, 0.935], [-8.097, 3.253, 0.935], [-4.858, 0.008, 0.935], [-4.858, 3.253, 0.935], [-3.239, 2.62, 1.87], [-3.239, 0.64, 1.87], [0.0, 2.62, 1.87], [0.0, 0.64, 1.87], [-6.478, 2.62, 1.87], [-6.478, 0.64, 1.87], [0.0, 0.008, 3.74], [0.0, 3.253, 3.74], [-6.478, 0.008, 3.74], [-6.478, 3.253, 3.74], [-3.239, 0.008, 3.74], [-3.239, 3.253, 3.74], [-1.619, 2.618, 4.658], [-1.62, 0.636, 4.689], [-8.1, 2.616, 4.647], [-8.102, 0.639, 4.671], [-4.855, 2.616, 4.647], [-4.853, 0.639, 4.672], [-8.137, 5.208, 6.507], [-4.817, 5.208, 6.508], [-1.62, 5.21, 6.528], [-4.832, 3.228, 6.547], [-8.119, 3.229, 6.546], [-1.618, 3.228, 6.561], [-6.477, 0.61, 7.373], [-6.476, 2.578, 7.383], [-0.007, 2.584, 7.468], [-3.228, 2.584, 7.47], [-0.015, 0.605, 7.508], [-3.224, 0.604, 7.511], [-6.477, 5.138, 9.167], [-6.474, 3.177, 9.296], [-0.038, 5.185, 9.354], [-3.199, 5.185, 9.36], [-0.006, 3.203, 9.392], [-3.226, 3.202, 9.395], [-8.061, 0.562, 10.147], [-4.895, 0.558, 10.149], [-8.073, 2.525, 10.188], [-4.877, 2.522, 10.187], [-1.616, 2.583, 10.285], [-1.616, 0.607, 10.369], [-7.708, 5.255, 11.962], [-5.269, 5.252, 11.962], [-4.991, 3.118, 12.133], [-7.957, 3.116, 12.138], [-1.608, 3.163, 12.314], [-1.606, 0.42, 12.32], [-3.391, 3.114, 13.282], [-9.547, 3.114, 13.3], [-6.47, 2.619, 13.657], [-3.81, 0.649, 13.809], [-9.13, 0.656, 13.837], [-6.487, 5.207, 14.602], [-1.617, 0.1, 15.046], [-4.125, 4.115, 16.086], [-8.843, 4.118, 16.125], [-1.622, 2.801, 16.232], [-4.098, 1.521, 16.259], [-8.867, 1.523, 16.304], [-6.485, 2.781, 16.396], [-6.479, 0.159, 17.517], [-1.618, 0.212, 17.589], [-7.695, 2.794, 18.962], [-2.826, 2.844, 18.804], [-5.259, 2.792, 18.902], [-0.403, 2.837, 18.86], [-4.057, 0.178, 18.829], [-8.894, 0.176, 18.874], [-6.482, 0.18, 20.176], [-1.609, 0.211, 20.195], [-4.031, 4.128, 21.468], [-8.925, 4.123, 21.591], [-4.032, 1.494, 21.422], [-8.921, 1.491, 21.53], [-6.479, 2.806, 21.515], [-1.608, 2.822, 21.504], [-6.464, 0.185, 22.785], [-1.602, 0.23, 22.88], [-7.689, 2.737, 24.188], [-2.803, 2.812, 24.067], [-5.258, 2.755, 24.046], [-0.407, 2.784, 24.345], [-4.023, 0.2, 24.067], [-8.913, 0.181, 24.173]]}, "structure_relaxed_in_r2scan": {"lattice_angstrom": [[0.0, 5.226, 0.0], [-9.716, 0.0, 0.0], [-4.788, 0.768, 41.124]], "species": ["Nb", "Nb", "Nb", "Nb", "Nb", "Pt", "Pt", "Nb", "Nb", "Nb", "O", "O", "O", "Zn", "Zn", "Zn", "O", "O", "Zn", "Zn", "O", "Zn", "O", "Zn", "Zn", "O", "O", "Zn", "O", "O", "Zn", "Zn", "O", "Zn", "O", "O", "O", "Zn", "Zn", "Zn", "Zn", "O", "Zn", "O", "Zn", "O", "Zn", "O", "Zn", "O", "Zn", "O", "Zn", "O", "Zn", "O", "Zn", "O", "Zn", "O", "Zn", "O", "Zn", "O", "Zn", "O", "Zn", "O", "Zn", "O", "Zn", "O", "Zn", "O", "Zn", "O", "Zn", "O", "Zn", "O", "Zn", "O", "Zn", "O", "Zn", "O", "Zn", "O", "Zn", "Zn", "Zn", "O", "O", "O", "O", "Zn", "Zn", "Zn", "O", "O", "Zn", "O", "Zn", "Zn", "O", "O", "O", "O", "Zn", "Zn", "Zn", "O", "Zn", "Zn", "O", "O", "O", "Zn", "Nb", "Nb", "Nb", "Pt", "Pt", "Nb", "Nb", "Nb", "Nb", "Pt", "Nb", "Nb", "Pt", "Nb", "Nb", "Nb", "Nb", "Nb", "Nb", "Pt", "Pt", "Nb", "Nb", "Nb", "Nb", "Nb", "Nb", "Pt", "Pt", "Nb", "Nb", "Nb", "Nb", "Nb", "Nb", "Pt", "Pt"], "cartesian_positions_angstrom": [[-1.714, 4.711, -15.695], [-6.485, 4.879, -15.5], [-9.094, 3.44, -14.62], [-8.92, 0.795, -14.521], [-3.999, 3.406, -14.489], [-1.716, 1.991, -14.445], [-6.589, 2.43, -14.254], [-4.282, 0.714, -13.948], [-1.567, 4.72, -13.07], [-7.044, 4.974, -12.849], [-9.174, 4.577, -12.88], [-3.443, 4.274, -12.738], [-5.307, 0.587, -12.107], [-5.328, 2.685, -12.07], [-8.112, 2.172, -11.965], [-1.47, 1.962, -11.923], [-1.58, 3.278, -10.42], [-8.07, 3.332, -10.328], [-8.116, 0.14, -10.322], [-1.576, 5.302, -10.34], [-4.9, 3.206, -10.28], [-4.86, 5.2, -10.248], [-3.24, 0.618, -9.363], [-3.207, 2.61, -9.427], [-9.698, 2.662, -9.367], [-9.701, 0.667, -9.272], [-6.456, 0.638, -9.278], [-6.522, 2.612, -9.286], [-3.228, 3.235, -7.547], [-0.0, 3.252, -7.493], [-3.234, 5.223, -7.487], [-9.71, 5.233, -7.435], [-6.48, 3.25, -7.442], [-6.475, 5.23, -7.43], [-4.835, 0.634, -6.531], [-1.63, 0.635, -6.535], [-8.094, 0.641, -6.509], [-1.626, 2.614, -6.559], [-4.832, 2.612, -6.556], [-8.109, 2.615, -6.528], [-4.856, 0.003, -4.666], [-4.854, 3.247, -4.683], [-1.622, 0.005, -4.668], [-1.62, 3.247, -4.687], [-8.096, 0.002, -4.652], [-8.099, 3.251, -4.664], [-6.478, 2.62, -3.74], [-6.478, 0.64, -3.74], [-3.239, 2.62, -3.74], [-3.239, 0.64, -3.74], [0.0, 2.62, -3.74], [0.0, 0.64, -3.74], [-3.239, 0.008, -1.87], [-3.239, 3.253, -1.87], [0.0, 0.008, -1.87], [0.0, 3.253, -1.87], [-6.478, 0.008, -1.87], [-6.478, 3.253, -1.87], [-4.858, 2.62, -0.935], [-4.858, 0.64, -0.935], [-1.619, 2.62, -0.935], [-1.619, 0.64, -0.935], [-8.097, 2.62, -0.935], [-8.097, 0.64, -0.935], [-1.619, 0.008, 0.935], [-1.619, 3.253, 0.935], [-8.097, 0.008, 0.935], [-8.097, 3.253, 0.935], [-4.858, 0.008, 0.935], [-4.858, 3.253, 0.935], [-3.239, 2.62, 1.87], [-3.239, 0.64, 1.87], [0.0, 2.62, 1.87], [0.0, 0.64, 1.87], [-6.478, 2.62, 1.87], [-6.478, 0.64, 1.87], [0.0, 0.008, 3.74], [0.0, 3.253, 3.74], [-6.478, 0.008, 3.74], [-6.478, 3.253, 3.74], [-3.239, 0.008, 3.74], [-3.239, 3.253, 3.74], [-1.619, 2.617, 4.673], [-1.619, 0.634, 4.684], [-8.1, 2.614, 4.66], [-8.102, 0.636, 4.667], [-4.855, 2.614, 4.661], [-4.853, 0.636, 4.668], [-8.136, 5.205, 6.516], [-4.818, 5.205, 6.517], [-1.619, 5.208, 6.538], [-4.833, 3.224, 6.549], [-8.12, 3.224, 6.548], [-1.618, 3.225, 6.565], [-6.477, 0.604, 7.372], [-6.477, 2.572, 7.407], [-0.007, 2.581, 7.494], [-3.23, 2.581, 7.494], [-0.014, 0.602, 7.505], [-3.224, 0.602, 7.506], [-6.477, 5.138, 9.183], [-6.477, 3.17, 9.301], [-0.032, 5.181, 9.372], [-3.204, 5.181, 9.374], [-0.006, 3.196, 9.404], [-3.228, 3.196, 9.405], [-8.062, 0.552, 10.15], [-4.892, 0.552, 10.15], [-8.07, 2.51, 10.223], [-4.882, 2.509, 10.219], [-1.617, 2.582, 10.304], [-1.617, 0.607, 10.356], [-7.689, 5.236, 11.989], [-5.274, 5.237, 11.986], [-4.998, 3.106, 12.128], [-7.954, 3.1, 12.134], [-1.613, 3.126, 12.338], [-1.613, 0.429, 12.317], [-3.404, 3.115, 13.308], [-9.544, 3.109, 13.32], [-6.469, 2.692, 13.701], [-3.798, 0.63, 13.802], [-9.154, 0.623, 13.816], [-6.479, 5.278, 14.583], [-1.622, 0.084, 15.027], [-4.136, 4.196, 16.119], [-8.823, 4.194, 16.139], [-1.622, 2.842, 16.14], [-4.066, 1.613, 16.223], [-8.896, 1.608, 16.24], [-6.482, 2.76, 16.417], [-6.478, 0.185, 17.478], [-1.615, 0.209, 17.57], [-7.695, 2.843, 18.945], [-2.83, 2.875, 18.755], [-5.261, 2.855, 18.925], [-0.399, 2.865, 18.746], [-4.053, 0.247, 18.814], [-8.887, 0.229, 18.845], [-6.474, 0.233, 20.181], [-1.61, 0.236, 20.167], [-4.039, 4.182, 21.437], [-8.921, 4.176, 21.513], [-4.026, 1.547, 21.406], [-8.933, 1.541, 21.455], [-6.477, 2.846, 21.515], [-1.613, 2.867, 21.453], [-6.469, 0.234, 22.786], [-1.607, 0.251, 22.838], [-7.709, 2.812, 24.108], [-2.807, 2.875, 24.096], [-5.256, 2.835, 24.084], [-0.418, 2.849, 24.248], [-4.023, 0.268, 24.038], [-8.906, 0.278, 24.092]]}}], "notes_on_the_results": {"notes": ["at electron barriers under 0.37 eV the Fermi level is inside r²SCAN's own conduction band, whose electrons may hold the barrier up"]}, "run_times": ["structure search with the learned potential PET-MAD (155 atoms): 462 s on 16 vCPUs (Intel Xeon).", "r²SCAN relaxation in our DFT code (155 atoms): 710 s on 16 vCPUs (Intel Xeon).", "r²SCAN single point in our DFT code (155 atoms): 2,295 s on 16 vCPUs (Intel Xeon)."]}